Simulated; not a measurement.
{"formula": "H5As3O10", "space_group": "P-1", "property": "orbital make-up of the electronic states", "method": {"name": "r²SCAN+rVV10, with Löwdin's projections of the states", "program": "our DFT code", "known_error": "In our tests on 61 crystals, our DFT code and VASP agreed within 0.05 eV on a centre and 1 point on a share nine times in ten, but another choice of orbitals often changes a share by 10 to 60% of itself, and typically moves a centre by 0.1 eV, or by 0.3 for an early metal's d and 0.7 for a metal's p."}, "notes": ["Our DFT code projects the states on free atoms' orbitals, made orthogonal by Löwdin's method, and our own script averages over energy, so counts and shares are approximate.", "A shell's centre is the mean energy of the middle 80% of its filled states, over all its element's atoms, and its marks are the means around their 10% and 90% points. Its count includes its share of the bonds, so a formally empty shell has one too.", "What a shell has below the lowest energy that is counted, as in the 2s bands of N, O and F, is left out, so its count can be short.", "Energies are from the valence-band top, and states are counted down to −12 eV, or −17 for As 4s. A shell may have gaps between its marks, so its centre is a mean and needn't be a level. Weight in a distant band can pull a mark far out, and the centre too.", "The shares of the highest filled and the lowest empty state are means over any states that are degenerate with them. Those within 0.3 eV can differ, since a flatter band nearby can outweigh that state.", "The rest of the states lies in shells that aren't named, such as most elements' outer s, or in no orbital, as between the atoms.", "The remaining notes are on the crystal's structure and ground state.", "The gap in r²SCAN+rVV10 is typically 20 to 30% too narrow, by our tests."], "structure": {"cell": {"a": 4.666, "b": 5.645, "c": 7.128, "alpha": 100.49, "beta": 98.02, "gamma": 100.67}, "sites": [["H", "1a", 0, 0, 0], ["H", "2i", 0.2205, 0.6654, 0.8937], ["H", "2i", 0.439, 0.301, 0.3294], ["As", "1f", 0.5, 0, 0.5], ["As", "2i", 0.1079, 0.2591, 0.7727], ["O", "2i", 0.0004, 0.794, 0.021], ["O", "2i", 0.1817, 0.7349, 0.3979], ["O", "2i", 0.3228, 0.5515, 0.8169], ["O", "2i", 0.3097, 0.1987, 0.3945], ["O", "2i", 0.334, 0.0633, 0.7229]], "relaxed_in": "r²SCAN+rVV10", "starting_structure": "a measured one from the Crystallography Open Database"}, "values": {"filled_shells": {"H 1s": {"electrons_per_atom": 0.3, "centre_eV": -6.3, "lower_mark_eV": -9.0, "upper_mark_eV": -3.3}, "As 4s": {"electrons_per_atom": 0.6, "centre_eV": -9.41, "lower_mark_eV": -10.9, "upper_mark_eV": -5.8}, "As 4p": {"electrons_per_atom": 1.2, "centre_eV": -5.24, "lower_mark_eV": -7.6, "upper_mark_eV": -2.5}, "O 2p": {"electrons_per_atom": 4.9, "centre_eV": -2.57, "lower_mark_eV": -7.0, "upper_mark_eV": -0.4}}, "shares_within_0.3_eV_of_the_valence_band_top_percent": {"O 2p": 98, "the rest": 1}, "shares_within_0.3_eV_of_the_conduction_band_bottom_percent": {"As 4s": 38, "O 2p": 31, "H 1s": 12, "As 4p": 1, "the rest": 19}, "shares_of_the_highest_filled_state_percent": {"O 2p": 98, "the rest": 1}, "shares_of_the_lowest_empty_state_percent": {"As 4s": 37, "O 2p": 29, "H 1s": 14, "the rest": 20}}, "ground_state": {"method": "r²SCAN+rVV10", "program": "our DFT code", "energy_above_hull_meV_per_atom": 0, "magnetic_order": "none"}, "run_times": {"this_property": ["Our DFT code, r²SCAN+rVV10 single point with density of states (18 atoms, 120 k-points, 960-point k-mesh for the density of states): 39 s on 16 vCPUs (AMD EPYC)."]}}